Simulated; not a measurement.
{"formula": "CsAgCu2S2", "space_group": "C2/m", "property": "orbital make-up of the electronic states", "method": {"name": "r²SCAN+rVV10, with Löwdin's projections of the states", "program": "our DFT code", "known_error": "In our tests on 61 crystals, our DFT code and VASP agreed within 0.05 eV on a centre and 1 point on a share nine times in ten, but another choice of orbitals often changes a share by 10 to 60% of itself, and typically moves a centre by 0.1 eV, or by 0.3 for an early metal's d and 0.7 for a metal's p."}, "notes": ["Our DFT code projects the states on free atoms' orbitals, made orthogonal by Löwdin's method, and our own script averages over energy, so counts and shares are approximate.", "A shell's centre is the mean energy of the middle 80% of its filled states, over all its element's atoms, and its marks are the means around their 10% and 90% points. Its count includes its share of the bonds, so a formally empty shell has one too.", "Energies are from the valence-band top, and states are counted down to −12 eV, or −17 for Cs 5p and S 3p. A shell may have gaps between its marks, so its centre is a mean and needn't be a level. Weight in a distant band can pull a mark far out, and the centre too.", "The shares of the highest filled and the lowest empty state are means over any states that are degenerate with them. Those within 0.3 eV can differ, since a flatter band nearby can outweigh that state.", "The empty d shell of Cs isn't projected on, so the other atoms' shares take in part of that weight.", "These states are calculated without spin–orbit coupling, which would split Cs 5p.", "The remaining notes are on the crystal's structure and ground state.", "r²SCAN+rVV10 puts Cu's and Ag's filled d levels too high, so such a compound's gap is typically 0.6 to 1.1 eV too narrow, and can close."], "caution": "Some of these results are doubtful; see the notes after them.", "structure": {"cell": {"a": 9.736, "b": 5.307, "c": 6.346, "beta": 92.19}, "sites": [["Cs", "2a", 0, 0, 0], ["Ag", "2d", 0, 0.5, 0.5], ["Cu", "4f", 0.25, 0.25, 0.5], ["S", "4i", 0.3189, 0, 0.7485]], "relaxed_in": "r²SCAN+rVV10", "starting_structure": "a calculated one from the Open Quantum Materials Database"}, "values": {"filled_shells": {"Cs 5p": {"electrons_per_atom": 6.0, "centre_eV": -8.34, "lower_mark_eV": -8.4, "upper_mark_eV": -8.0}, "Ag 4d": {"electrons_per_atom": 9.8, "centre_eV": -4.19, "lower_mark_eV": -5.4, "upper_mark_eV": -2.6}, "Cu 3d": {"electrons_per_atom": 9.7, "centre_eV": -2.13, "lower_mark_eV": -3.8, "upper_mark_eV": -1.1}, "S 3p": {"electrons_per_atom": 5.0, "centre_eV": -3.2, "lower_mark_eV": -5.4, "upper_mark_eV": -0.9}}, "shares_within_0.3_eV_of_the_valence_band_top_percent": {"Cu 3d": 50, "S 3p": 35, "Ag 4d": 5, "the rest": 10}, "shares_within_0.3_eV_of_the_conduction_band_bottom_percent": {"S 3p": 5, "Cu 3d": 1, "the rest": 93}, "shares_of_the_highest_filled_state_percent": {"Cu 3d": 53, "S 3p": 35, "Ag 4d": 4, "the rest": 9}, "shares_of_the_lowest_empty_state_percent": {"S 3p": 2, "Cu 3d": 2, "the rest": 96}}, "ground_state": {"method": "r²SCAN+rVV10", "program": "our DFT code", "energy_above_hull_meV_per_atom": 42, "magnetic_order": "none"}, "notes_on_the_results": {"notes": ["The highest energy at which Cs 5p holds most of the states is −8.23 eV, and the next band begins 2.35 eV above that.", "The rest of the states lies in shells that aren't named, such as most elements' outer s, or in no orbital, as between the atoms. At the conduction-band bottom it is so large that the named shells are a poor description. Most metals' empty p shells aren't projected on, so their neighbours' counts and shares take in part of that weight."]}, "run_times": {"this_property": ["Our DFT code, r²SCAN+rVV10 single point with density of states (6 atoms, 144 k-points, 1,296-point k-mesh for the density of states): 19 s on 16 vCPUs (Intel Xeon)."]}}